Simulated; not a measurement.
{"formula": "Cs3Pm3PuS8", "space_group": "R-3m", "property": "refractive index and optical absorption", "method": {"name": "r²SCAN+rVV10 by independent particles, moved to HSE06's gap, without excitons, local fields, phonons or spin–orbit coupling", "program": "Our DFT code (and our DFT code for the ground state's spin–orbit coupling)", "known_error": "We have no test on magnets or with 4f electrons held in the core, and in our tests on 54 other crystals with direct gaps over 1.2 eV, it missed the refractive index measured below the gap by 3% on average."}, "notes": ["Spin–orbit coupling, which is left out, splits a partly filled f shell, and may change the gap and this spectrum markedly.", "The onsets share the error of HSE06's gap. We have no test on such magnets, and in our tests on four magnetic dioxides of actinides HSE06 missed the measured gap by 0.3 eV on average.", "The remaining notes are on the crystal's structure and ground state.", "Pm is calculated as trivalent, with its 4f electrons held in the core, so their moment and levels are left out. Its PAW file is pslibrary's, regenerated with an added f projector that was set by agreement with VASP.", "A partly filled 5f shell has several states in r²SCAN, and a calculation can end in one that is up to 0.1 eV per atom above the lowest, with another gap and another ranking of the magnetic orders.", "r²SCAN puts the filled 5f levels of plutonium too high and the empty ones too low, so the real gap may be much wider than r²SCAN's.", "With spin–orbit coupling a gap in r²SCAN+rVV10 is usually too narrow, so it needn't be nearer the real one than the gap without.", "r²SCAN+rVV10 can choose the wrong magnetic order, or give one to a crystal that really has none."], "caution": "Some of these results are doubtful; see the notes after them.", "structure": {"cell": {"a": 8.24, "c": 24.44}, "sites": [["Cs", "9d", 0.5, 0, 0.5], ["Pm", "9e", 0.5, 0, 0], ["Pu", "3a", 0, 0, 0], ["S", "6c", 0, 0, 0.2713], ["S", "18h", 0.1603, 0.8397, 0.0599]], "relaxed_in": "r²SCAN+rVV10", "starting_structure": "a calculated one from the Alexandria database"}, "values": {"refractive_index_at_long_wavelengths": 2.14, "electronic_permittivity": 4.57, "refractive_index_at_589_nm": 2.27, "refractive_index_at_589_nm_by_polarisation": {"across c": 2.35, "along c": 2.11}, "birefringence_at_long_wavelengths": 0.161, "birefringence_at_589_nm": 0.261, "abbe_number": null, "onset_of_direct_absorption_at_1_per_μm_eV": 2.36, "onset_above_band_gap_eV": 0.24, "onset_of_direct_absorption_at_10_per_μm_eV": 4.04, "direct_absorption_at_589_nm_per_μm": 0, "efficiency_of_an_ideal_solar_cell_0.5_μm_thick_by_direct_absorption_percent": 13.1}, "ground_state": {"method": "r²SCAN+rVV10", "program": "Our DFT code, and our DFT code for spin–orbit coupling", "energy_above_hull_meV_per_atom": 16, "magnetic_order_without_4f_moments": "antiferromagnetic"}, "notes_on_the_results": {"notes": ["Every transition is moved up by 1.15 eV, which makes the least direct gap 2.13 eV, as in HSE06. That is also its band gap, to within 0.02 eV.", "The transition across r²SCAN+rVV10's least direct gap is forbidden or nearly so: its Kane energy 2|p|²/m is under 0.01 eV. The first transition at that point whose mean Kane energy is 1 eV or more lies 2.06 eV higher.", "Some polarisation reaches 1 per μm at 2.33 eV, and at 3.43 eV all of them do, a spread of 1.09 eV. By axis, it is first reached at 2.35 eV across c and 3.00 eV along c.", "Up to 9 eV, the mean ε₂, smoothed by 0.1 eV, has peaks of 1.1 at 3.1 eV, 4.5 at 4.8 eV and 7.5 at 7.9 eV.", "The mean index rises by 0.1067 from 656 to 486 nm, for an Abbe number of 11.9, which doesn't count, since the crystal absorbs at or near those wavelengths.", "The mean indices, the absorption, its onsets and the efficiency are from n and k averaged over the three principal polarisations, whose permittivities are the eigenvalues of the complex tensor. The electronic permittivity is the mean of those eigenvalues in the static limit, and so needn't be the mean index squared. At 589 nm the three polarisations have indices of 2.11, 2.32 and 2.37. The calculated state has less symmetry than the space group, so the principal polarisations aren't those that the space group singles out, and this spectrum is that of one domain. A figure across c is from ε averaged over that plane.", "Sunlight (AM1.5G) offers 12.1 mA/cm² above the band gap of 2.12 eV, of which a film 500 nm thick on a mirror, with no reflection at its front, absorbs 7.9. With only the radiative loss of a perfect absorber with that gap, a film's efficiency would be 13.1%. That is as uncertain as the absorption near the edge.", "The shift exceeds the gap that it corrects, so the strength of the absorption near the edge is uncertain. Where that absorption is strong, the index is uncertain too, even at long wavelengths. In a magnet one shift for all transitions is crude, and those within an ion's own shell, which colour many such crystals, are missing. Its magnetic order, with its orbitals, has less symmetry than the given structure, and so adds to any difference between polarisations. Domains, or warmth, would average that part out. With Pu, spin–orbit coupling could lower the edge by anything from almost nothing to about 1.2 eV, and no value from this spectrum is corrected for that. If p, d or f levels of Pu form a band edge, spin–orbit coupling mixes them, which can brighten a weak or forbidden transition, though not one that parity forbids, and can shrink the spread between polarisations. The 4f electrons of Pm are held in the core, so every transition from or to them is missing, and the real crystal can absorb light below these onsets. r²SCAN+rVV10 misplaces the f levels of Pu, so the transitions from or to them are unreliable.", "The order of its spins splits polarisations that the given structure makes alike, so the spread of the onsets is unsure, and the birefringence may owe something to that order.", "The remaining notes are on the crystal's structure and ground state.", "The ground state's moments on plutonium are the spins alone, without the orbital moments that spin–orbit coupling brings. The real moments on plutonium, and their order, may be quite different, or they may vanish.", "The earlier builds can't add it with PAW files that hold 4f electrons in the core. The runs started from the ground state's moments, but not from its filling of the f orbitals, and may have ended in another. The two runs' gaps are 0.91 eV with the coupling and 1.05 eV without it, and the gap that is given adds that change to the ground state's own. The run with the coupling was started afresh, and also from the state without it. They ended up to 2.6 meV per atom apart, and the lowest is given, though there may be lower states. The spins' common axis was held where it started, and another may be lower in energy."]}, "run_times": {"this_property": ["Our DFT code, HSE06 single point with band energies, 2 runs (30 atoms, 8 k-points, bands at 6 k-points, spin-polarised): 18 to 28 min each on 32 vCPUs (AMD EPYC).", "Our DFT code, PBEsol+U single point, 2 runs (30 atoms, 4 k-points, spin-polarised): 28 to 98 s each on 4 vCPUs (Intel Xeon).", "Our DFT code, PBEsol+U single point (30 atoms, 4 k-points, spin-polarised): 76 s on 16 vCPUs (Intel Xeon).", "Our DFT code, PBEsol+U search for the lowest filling of the orbitals (30 atoms, 4 k-points, spin-polarised, light settings): 5.8 min on 4 vCPUs (Intel Xeon).", "Our DFT code, r²SCAN+rVV10 single point with independent-particle optics, 2 runs (30 atoms, 48 k-points, spin-polarised): 2.5 min (1 k-point for the optics, 102 empty bands) and 62 min (219 empty bands, k·p interpolation between the k-points) on 16 vCPUs (Intel Xeon).", "Together these used 42 vCPU-hours."]}}